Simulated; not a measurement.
{"formula": "Y2GeMoO8", "space_group": "I-4", "property": "electric field gradients and quadrupole couplings", "method": {"name": "r²SCAN", "program": "dft", "known_error": "In our tests on 74 crystals, 83 quadrupole couplings of various elements lay typically 10% from the measured ones, and within 25% four times in five, though small ones can be far off."}, "notes": ["The gradients are for atoms at rest. Vzz is the tensor's principal value of largest size. A coupling is the size of eQVzz/h, for the isotope's tabulated quadrupole moment Q (Stone, IAEA, INDC(NDS)-0833, 2021). A site's number counts its element's sites in the structure's order.", "The remaining notes are on the crystal's structure and ground state.", "The gap in r²SCAN is typically 20 to 30% too narrow, by our tests."], "values": {"sites": {"Y1": {"Vzz_1e21_V_per_m2": 0.006, "asymmetry": 0.0}, "Y2": {"Vzz_1e21_V_per_m2": -4.04, "asymmetry": 0.0}, "Ge": {"Vzz_1e21_V_per_m2": 3.34, "asymmetry": 0.0, "isotope": "73Ge", "quadrupole_coupling_size_MHz": 15.8, "highest_NQR_line_MHz": 2.64}, "Mo": {"Vzz_1e21_V_per_m2": 12.5, "asymmetry": 0.0, "isotope": "95Mo", "quadrupole_coupling_size_MHz": 6.64, "highest_NQR_line_MHz": 1.99}, "O1": {"Vzz_1e21_V_per_m2": 3.69, "asymmetry": 0.17, "Vzz_axis": "towards a neighbouring Mo", "isotope": "17O", "quadrupole_coupling_size_MHz": 2.28, "highest_NQR_line_MHz": 0.681}, "O2": {"Vzz_1e21_V_per_m2": 8.99, "asymmetry": 0.15, "Vzz_axis": "towards a neighbouring Ge", "isotope": "17O", "quadrupole_coupling_size_MHz": 5.57, "highest_NQR_line_MHz": 1.66}}}, "structure": {"cell": {"a": 5.093, "c": 11.037}, "sites": [["Y", "2a", 0, 0, 0], ["Y", "2c", 0, 0.5, 0.25], ["Ge", "2b", 0, 0, 0.5], ["Mo", "2d", 0, 0.5, 0.75], ["O", "8g", 0.1559, 0.2418, 0.8318], ["O", "8g", 0.1671, 0.7575, 0.4134]], "relaxed_in": "r²SCAN", "starting_structure": "a guess, made by putting other elements into another crystal's structure, and relaxing or resizing it with learned potentials"}, "ground_state": {"method": "r²SCAN", "program": "dft", "energy_above_hull_meV_per_atom": 0, "magnetic_order": "none"}, "notes_on_the_results": {"notes": ["By Löwdin's projections, O1's p orbital along the axis of Vzz holds 1.53 electrons, and the two across it 1.65 each on average; O2's p orbital along the axis of Vzz holds 1.54 electrons, and the two across it 1.76 each on average. These counts move charge from anions to cations, so they compare only between sites with like neighbours, and to about 0.03 electron. In our tests such counts followed large changes of a gradient, but not always those of about 10%."]}, "run_times": {"this_property": ["r²SCAN single point with electric field gradients (12 atoms, 256 k-points): 14 s on 4 vCPUs (AMD EPYC).", "r²SCAN single point (12 atoms, 256 k-points): 31 s on 4 vCPUs (AMD EPYC).", "Together these used 3.0 vCPU-minutes."]}}